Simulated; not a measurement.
{"formula": "Sb2Se3", "space_group": "Pnma", "property": "a dopant's or impurity's charge states, levels and formation energy", "of": {"defect": "Bi on Sb's site", "site": ["Sb", "4c", 0.0304, 0.25, 0.171]}, "series": ["Guests on Sb's site in Sb2Se3 (Pnma)", "Bi on Sb's site in different crystals"], "results": {"r²SCAN+rVV10": {"method": {"name": "r²SCAN+rVV10 supercell at one k-point, searched from several starting structures in PBEsol, corrected for its size, and set against HSE06's band edges, with the energies of the states that are stable or nearly so from a larger supercell of 120 atoms at four k-points", "program": "VASP 6.6.1 for the supercells and the alignment of the band edges, and our DFT code for the host's permittivities, gap in HSE06 and competing phases, with our own scripts for the search, the relaxations and the size correction", "known_error": "As it's run here, against 16 measured levels of s and p elements on a site (12 in Si or Ge), this method was 0.09 eV off on average, or 7% of the gap (34% at worst), where guessing mid-gap is 31% off. That passed our mark. It gave no value for 2 more. The tests of the method as it's run here weren't blind: the calculation, and our rules for which values count, were refined after results on those cases had been seen, though nothing was fitted to them. Formation energies were checked only for 8 interstitial 3d metals in Si, and were 0.43 eV (16%) from measured ones on average, and mostly too low.", "formation_energies": "They are VASP's, all shifted by under 0.01 eV, which is our DFT code's difference from it on single points at a charge of 0, each with its own elements. That is because VASP's PAW files here are lighter."}, "values": {"host_band_gap_in_HSE06_eV": 1.41, "stable_charges": [2, 0], "further_charges_may_be_stable": true, "transition_levels": [{"charges": "+2/0", "above_valence_band_eV": 0.12, "below_conduction_band_eV": 1.3}], "formation_energy_with_fermi_level_at_valence_band_top_eV": {"+2": -0.2, "0": 0.03, "-1": 1.59, "-2": 3.17}, "formation_energy_with_fermi_level_in_mid_gap_eV": 0.03, "growth_for_these_energies": {"favours_the_defect": "most", "chemical_potentials_from_elements_at_0_K_eV": {"Bi": -0.37, "Sb": 0.0}, "in_equilibrium_with": ["solid Bi₂Se₃ from the Materials Project"]}}, "bader_charges": {"method": "Bader's partition of r²SCAN+rVV10's density in our DFT code, on VASP's structures and spins, in units of e. They are usually much smaller than formal charges.", "by_the_cell's_charge": {"+2": {"guest": 1.18, "atom_that_it_replaces": 1.01, "nearest_neighbours": [{"element": "Se", "count": 7, "mean_charge": -0.58, "in_the_perfect_crystal": -0.67}]}, "0": {"guest": 1.12, "atom_that_it_replaces": 1.01, "nearest_neighbours": [{"element": "Se", "count": 6, "mean_charge": -0.7, "in_the_perfect_crystal": -0.68}]}}}, "second_code": {"method": "Our DFT code repeated the stable states in r²SCAN+rVV10 as single points on VASP's structures and spins, with its own PAW files and its own energies of the elements. It then searched each for a lower electronic state, with the spin free and the atoms held. The structures, the band edges, any change in a larger supercell and any hydrogen-like estimate are taken from the first calculation, so those aren't checked.", "levels_above_valence_band": {"(+2/0)": {"VASP_eV": 0.12, "dft_eV": 0.12, "difference_as_percent_of_the_gap": 0.6}}, "formation_energy_from_the_elements_in_mid_gap": {"VASP_eV": -0.35, "dft_eV": -0.34, "difference_as_percent": 0.6}, "search_by_charge": {"+2": "It found no state more than 0.05 eV lower.", "0": "It found no state more than 0.05 eV lower."}}}, "HSE06": {"method": {"name": "HSE06 supercell at one k-point, with the atoms relaxed from where r²SCAN+rVV10 left them after a search in PBEsol, and corrected for its size, with r²SCAN+rVV10's changes of energy in a larger supercell of 120 atoms at four k-points", "program": "Our DFT code, after the semilocal runs in VASP 6.6.1, with our own scripts for the search, the relaxations and the size correction", "known_error": "As it's run here, against 18 measured levels of s and p elements on a site (13 in Si or Ge), this method was 0.08 eV off on average, or 9% of the gap (36% at worst), and mostly too high, where guessing mid-gap is 32% off. That passed our mark. The tests of the method as it's run here weren't blind: the calculation, and our rules for which values count, were refined after results on those cases had been seen, though nothing was fitted to them."}, "values": {"host_band_gap_eV": 1.44, "stable_charges": [2, 0], "further_charges_may_be_stable": true, "transition_levels": [{"charges": "+2/0", "above_valence_band_eV": 0.16, "below_conduction_band_eV": 1.28}]}}, "DD-RSH-CAM": {"method": {"name": "DD-RSH-CAM supercell at one k-point, with the atoms relaxed from where r²SCAN+rVV10 left them after a search in PBEsol, and corrected for its size, with r²SCAN+rVV10's changes of energy in a larger supercell of 120 atoms at four k-points", "program": "Our DFT code, after the semilocal runs in VASP 6.6.1, with our own scripts for the search, the relaxations and the size correction", "known_error": "As it's run here, against 16 measured levels of s and p elements on a site (13 in Si or Ge), this method was 0.10 eV off on average, or 10% of the gap (42% at worst), and mostly too high, where guessing mid-gap is 31% off. That passed our mark. It gave no value for 2 more. The tests of the method as it's run here weren't blind: the calculation, and our rules for which values count, were refined after results on those cases had been seen, though nothing was fitted to them."}, "values": {"host_band_gap_eV": 1.37, "stable_charges": [2, 0], "further_charges_may_be_stable": true, "transition_levels": [{"charges": "+2/0", "above_valence_band_eV": 0.13, "below_conduction_band_eV": 1.24}]}}}, "agreement": "The functionals r²SCAN+rVV10, HSE06 and DD-RSH-CAM agree that this defect can turn positive (a donor level), and that it is stable at a charge of +2 and 0. A level counts here however deep it is, and needn't dope the crystal. Further charges may be stable in each. The one level that can be compared is (+2/0): r²SCAN+rVV10, HSE06 and DD-RSH-CAM put it 9%, 11% and 9% of the way up their gaps, and differ by 2% of the gap. These results aren't independent: the hybrids start from r²SCAN+rVV10's structures and spins, or from each other's, and try no other charge, and r²SCAN+rVV10 takes HSE06's band edges.", "formation_energy_from_the_elements_in_mid_gap": {"about": "The guest comes from its element at 0 K, and any atom that it replaces returns to its own, so no compound limits their chemical potentials. The Fermi level is in the middle of HSE06's gap, and each method has its own lowest charge there. The elements have r²SCAN's structures and magnetic orders in each method, but for weak moments and moves worth under 0.05 eV, and any change that r²SCAN found in a larger supercell is added in each. Unless it's noted otherwise, the r²SCAN and rev-vdW-DF2 values are VASP's, shifted by our DFT code's difference from it on single points in r²SCAN. The HSE06 value comes from the same code and supercells as its levels, with no dispersion forces. The rev-vdW-DF2 value comes from single points in VASP on r²SCAN's structures and spins, at each charge within 0.5 eV of the lowest in r²SCAN. HSE06's and rev-vdW-DF2's formation energies haven't been checked against measurements.", "r²SCAN+rVV10": {"program": "VASP, shifted towards our DFT code", "charge": 0, "energy_eV": -0.34}, "HSE06": {"program": "our DFT code", "charge": 0, "energy_eV": -0.27, "by_charge_with_fermi_level_at_valence_band_top_eV": {"+2": -0.59, "0": -0.27}}, "rev-vdW-DF2": {"program": "VASP, shifted towards our DFT code", "charge": 0, "energy_eV": -0.27}, "agreement": {"on_the_sign": "they agree", "spread_eV": 0.07, "spread_as_percent_of_the_mean_size": 24}}, "explaining_quantities": {"about": "These are for the first supercell, and the charges that came out stable, except those whose energy is only an estimate. Each functional relaxes from the last one's structure, and stops once it's predicted to gain under 8 meV more (16 in r²SCAN, after its first step), so distances may be a few hundredths of an Å off its own minimum, or still the last one's. One k-point can split bonds that should be equal, by as much as 6% for a soft centre in a narrow gap, and so a splitting of that size doesn't show a real distortion. A guest's move off its site may be false too. Orbitals are Kohn–Sham ones at the supercell's one k-point, which misses the band edges, and count from that functional's own valence-band top with no correction for the cell's charge, so they aren't transition levels. The nearest atoms needn't all be bonded.", "host_band_edges_on_r²SCAN+rVV10's_structure_with_the_mean_potentials_aligned": {"r²SCAN+rVV10": {"valence_band_top_eV": 0.0, "conduction_band_bottom_eV": 1.09}, "HSE06": {"valence_band_top_eV": -0.21, "conduction_band_bottom_eV": 1.21}}, "host_static_permittivity_in_r²SCAN_principal_values": [12.8, 101.4, 108.6], "r²SCAN+rVV10": {"moments_and_shares": "within VASP's atomic spheres", "nearest_atoms_of_the_replaced_atom_Å": {"Se": [2.67, 2.68, 2.69, 3.2, 3.22, 3.25]}, "by_charge": {"+2": {"nearest_atoms_Å": {"Se": [2.8, 2.83, 2.93, 3.0, 3.06, 3.21, 3.32]}, "guest_off_its_site_Å": 0.51, "largest_move_of_a_host_atom_Å": 0.86, "the_cell's_moment_μB": 0, "highest_filled_orbital": {"eV": -0.09, "percent_on_the_guest": 0}, "lowest_empty_orbital": {"eV": 1.06, "percent_on_the_guest": 2}}, "0": {"no_atom_moved_in_this_functional": true, "nearest_atoms_Å": {"Se": [2.79, 2.79, 2.81, 3.17, 3.18, 3.21]}, "guest_off_its_site_Å": 0.11, "largest_move_of_a_host_atom_Å": 0.07, "the_cell's_moment_μB": 0, "highest_filled_orbital": {"eV": -0.11, "percent_on_the_guest": 0}, "lowest_empty_orbital": {"eV": 1.33, "percent_on_the_guest": 8}}}}, "HSE06": {"moments_and_shares": "Hirshfeld's and Voronoi's, in our DFT code", "nearest_atoms_of_the_replaced_atom_Å": {"Se": [2.64, 2.66, 2.67, 3.21, 3.25, 3.26]}, "by_charge": {"+2": {"nearest_atoms_Å": {"Se": [2.77, 2.83, 2.89, 3.04, 3.05, 3.21, 3.37]}, "guest_off_its_site_Å": 0.51, "largest_move_of_a_host_atom_Å": 0.89, "the_cell's_moment_μB": 0, "highest_filled_orbital": {"eV": -0.08, "percent_on_the_guest": 0}, "lowest_empty_orbital": {"eV": 1.55, "percent_on_the_guest": 2}}, "0": {"no_atom_moved_in_this_functional": true, "nearest_atoms_Å": {"Se": [2.76, 2.77, 2.78, 3.18, 3.21, 3.22]}, "guest_off_its_site_Å": 0.11, "largest_move_of_a_host_atom_Å": 0.07, "the_cell's_moment_μB": 0, "highest_filled_orbital": {"eV": -0.12, "percent_on_the_guest": 0}, "lowest_empty_orbital": {"eV": 1.78, "percent_on_the_guest": 2}}}}, "DD-RSH-CAM": {"moments_and_shares": "Hirshfeld's and Voronoi's, in our DFT code", "nearest_atoms_of_the_replaced_atom_Å": {"Se": [2.66, 2.67, 2.68, 3.21, 3.25, 3.25]}, "by_charge": {"+2": {"nearest_atoms_Å": {"Se": [2.79, 2.83, 2.91, 3.03, 3.05, 3.21, 3.35]}, "guest_off_its_site_Å": 0.51, "largest_move_of_a_host_atom_Å": 0.89, "the_cell's_moment_μB": 0, "highest_filled_orbital": {"eV": -0.09, "percent_on_the_guest": 0}, "lowest_empty_orbital": {"eV": 1.46, "percent_on_the_guest": 2}}, "0": {"nearest_atoms_Å": {"Se": [2.77, 2.79, 2.79, 3.17, 3.19, 3.21]}, "guest_off_its_site_Å": 0.12, "largest_move_of_a_host_atom_Å": 0.07, "the_cell's_moment_μB": 0, "highest_filled_orbital": {"eV": -0.13, "percent_on_the_guest": 0}, "lowest_empty_orbital": {"eV": 1.69, "percent_on_the_guest": 4}}}}}, "structure": {"host": {"relaxed_in": "r²SCAN+rVV10", "relaxed_by": "our DFT code", "cell": {"a": 12.011, "b": 3.989, "c": 11.609}, "sites": [["Sb", "4c", 0.0304, 0.25, 0.171], ["Sb", "4c", 0.3552, 0.25, 0.9615], ["Se", "4c", 0.0531, 0.25, 0.6286], ["Se", "4c", 0.2104, 0.25, 0.3061], ["Se", "4c", 0.3721, 0.25, 0.5542]], "starting_structure": "a measured one from the Crystallography Open Database"}, "defect_in_r²SCAN+rVV10": {"supercell_vectors_Å": [[0.0, 0.0, -11.609], [0.0, -11.966, 0.0], [-12.011, 0.0, 0.0]], "the_16_nearest_atoms_from_the_guest_by_charge_Å": {"+2": [["Se", 1.57, 1.91, -1.3], ["Se", 1.8, -1.99, -0.91], ["Se", 2.65, -0.76, 0.99], ["Se", -1.4, -0.05, -2.66], ["Se", -0.59, 1.87, 2.34], ["Se", -0.55, -2.12, 2.34], ["Se", -3.31, -0.14, 0.26], ["Sb", 0.38, 3.89, 0.0], ["Sb", 0.38, -4.19, 0.27], ["Sb", -0.13, 1.94, -3.85], ["Sb", 1.75, 2.02, 3.47], ["Sb", 1.85, -2.19, 3.36], ["Sb", -0.13, -2.06, -4.15], ["Sb", -1.67, -0.06, 4.34], ["Sb", -4.15, 1.88, -1.55], ["Sb", -4.09, -2.13, -1.59]], "0": [["Se", 2.29, 0.02, 1.58], ["Se", 1.3, 2.05, -1.38], ["Se", 1.3, -2.06, -1.39], ["Se", -0.88, -1.96, 2.34], ["Se", -1.78, 0.08, -2.64], ["Se", -0.88, 2.03, 2.34], ["Se", -3.7, 0.04, 0.26], ["Sb", 0.11, -4.0, -0.02], ["Sb", 0.11, 4.0, -0.01], ["Sb", 1.52, -1.98, 3.37], ["Sb", 1.52, 1.99, 3.37], ["Sb", -0.57, -1.94, -3.98], ["Sb", -0.56, 2.08, -3.97], ["Sb", 4.02, 0.01, -2.42], ["Sb", -1.98, 0.06, 4.27], ["Se", 2.27, -3.98, 1.57]]}}}, "notes": {"on all the methods": ["Charges from +2 to −2 were calculated, in a supercell of 60 atoms whose images lie 11.6 Å apart. There, at one mean-value k-point, away from Γ, VASP relaxed 93 defect structures with PBEsol, and then, with r²SCAN+rVV10, the best at each charge that the defect held. A relaxation stops, often at its first step in the second functional, once it is predicted to gain under 4 meV more in the first or 8 meV in the second (16 after its first step), and that gain is counted. One that runs out of steps may have up to 50 meV left. The size correction (after Kumagai and Oba) uses a static permittivity of 13 to 109 by axis. Of the structures in PBEsol, 32 began from random distortions on the reported site, at charges of +2, 0, −1 and −2, and eight of these came to no usable end. Where PBEsol left other forms near the best there, the lowest few were relaxed in r²SCAN+rVV10 too. Last, two in PBEsol began from the best structure of a nearby charge. That stage found no clearly lower state that is counted. Since the first supercell's size can decide between close structures, one more of them, at a charge of +2, was relaxed in r²SCAN+rVV10 in a larger one too. No clearly lower state came of that. Each of two sites of Sb had its own search through the charges. The numbers here are for the site Sb1, on which the defect costs least in r²SCAN+rVV10, to within 0.1 eV, in mid-gap.", "Spin–orbit coupling is left out, and could move a level in the 6p shell of Bi by half an eV or more, though hardly one in its 6s shell. That near the valence-band top, and at so high a charge, (+2/0) may not lie in the gap at all, given the error of the correction for the cell's size.", "The levels on the other site are only for information, and are from r²SCAN+rVV10's energies in the first supercell, counted from HSE06's valence-band top. On Sb2 it costs 0.01 eV more in mid-gap, and has no level in the gap.", "An electron that might trap itself beside it wasn't sought.", "Only the nearest neighbours are listed, so longer bonds may be left out.", "An element's sites are numbered in the order in which the structure lists them.", "Every value leaves out spin–orbit coupling, which in r²SCAN+rVV10 narrows the host's gap by 0.09 eV (8%).", "The host was relaxed with its symmetry kept. On a coarser k-mesh that both codes took, VASP's gap with the supercell's PAW files differs from our DFT code's in HSE06 by −0.030 eV (−2.1%), and in DD-RSH-CAM by −0.054 eV (−4.0%). The conduction-band bottom is set by our DFT code's gap, so depths below it from VASP's cells would change by as much against VASP's own.", "DD-RSH-CAM's share of exact exchange comes from the electronic permittivity in r²SCAN, and wasn't made self-consistent. Fitted to the screening in the random-phase approximation on r²SCAN's bands, its inverse range is 1.19 Å⁻¹.", "The search can still miss a lower structure. In 91 settled defects of a random sample, twelve further random starting structures at each charge that they held lowered the least energy at some Fermi level by over 0.1 eV in 11, in r²SCAN's first supercell. The median of those falls was 0.4 eV (17% of the gap), and the largest 1.9 eV. Counting unstable charges too, 27 of 424 states fell by over 0.1 eV. This record's values include no such further random structures.", "To scale any error here, 0.1 eV is 7.1% of this crystal's gap in HSE06. The tests and other runs of ours that the methods' notes cite mostly used earlier builds of the programs."], "on r²SCAN+rVV10": ["Aligned by the mean electrostatic potential, HSE06's valence-band top lies 0.21 eV below r²SCAN+rVV10's, and its conduction-band bottom 0.12 eV above r²SCAN+rVV10's, whose gap is 1.09 eV with the supercell's settings. Unless it is said below, a deep level stays put while those edges move, so its depth changes by that edge's shift.", "With r²SCAN+rVV10, VASP also relaxed the states that are stable or nearly so in a larger supercell, of 120 atoms whose images lie 16.7 Å apart, and corrected them likewise. That changed their energies by +0.02 eV at +2, 0.00 eV at 0, −0.02 eV at −1 and +0.04 eV at −2. In that cell they and the perfect crystal were last relaxed with four k-points in place of one, which by itself changed their energies by up to 0.02 eV, except that a state with a trapped or a widely spread carrier kept one, and takes that change from a state without it. The results include those changes, while the structures are the first cell's. Any other charge takes the change of the nearest one that was repeated. Counting from the valence-band top, the first cell alone gave (+2/0) at 0.13 eV.", "The level (+2/0) takes more than one electron at once, and there the charge +1 lies at most 0.12 eV higher (which is what a free hole adds to the charge of 0), so the size of any negative U isn't known. No negative state was found to be stable in the gap (though the crossing (0/−1) lies only 0.15 eV inside the conduction band).", "At a charge of 0, it has 6 Se at 2.79 to 3.21 Å, where Sb had 6 Se at 2.67 to 3.23 Å. At a charge of +2, it has 7 Se at 2.80 to 3.32 Å, where Sb had 6 Se at 2.67 to 3.23 Å, and lies 0.5 Å off the site, and one Se atom has moved 0.9 Å off its site, and two Se have formed a bond of 2.42 Å.", "With the Fermi level less than 0.10 eV above the valence-band top its energy is below zero, so it would form until it had pushed the Fermi level back.", "At a charge of −1 and −2, where it isn't stable, the last carriers may be the band's own, which only so small a cell holds near the defect. The level (+2/0) lies inside r²SCAN's own valence band, and would leave the gap if it moved with that edge to HSE06's.", "The chemical potentials rest on energies at 0 K in r²SCAN+rVV10, by our DFT code, of the elements, the host and any competing phases, each relaxed within its symmetry and searched for lower magnetic states in small cells. Those phases were picked from lists of known and predicted crystals by earlier calculations and learned potentials' estimates, so one may have been missed. Unmeasured cells that seem to be only the host with a little of the guest weren't counted.", "The formation energy depends only on the difference between the two chemical potentials, and other pairs may give the same."], "on HSE06": ["Our DFT code then relaxed the perfect cell and four of the defect's structures in HSE06, on the same lattice but without dispersion forces. The perfect cell's atoms moved by up to 0.03 Å, which gained 0.14 eV, and the defect's structures were given the same moves beforehand. The valence-band top and the gap of 1.44 eV are HSE06's by our DFT code for the crystal's own cell, whose atoms were relaxed likewise, but on a k-mesh and with its symmetry kept. That widened the gap by 0.03 eV.", "At each structure's end our DFT code searched for a lower electronic state, with the net spin free. The atoms were held in that search, so it can miss a state that is lower only once they have moved. For the states that count it found none more than 0.03 eV lower.", "With r²SCAN+rVV10, VASP also relaxed the states that are stable or nearly so in a larger supercell, of 120 atoms whose images lie 16.7 Å apart, and corrected them likewise. That changed their energies by +0.02 eV at +2, 0.00 eV at 0, −0.02 eV at −1 and +0.04 eV at −2. In that cell they and the perfect crystal were last relaxed with four k-points in place of one, which by itself changed their energies by up to 0.02 eV, except that a state with a trapped or a widely spread carrier kept one, and takes that change from a state without it. HSE06 wasn't run in that cell, and its energies at those charges are given the same changes. Any other charge takes the change of the nearest one that was repeated.", "As the Fermi level rises through the gap, the defect's charge goes from +2 to 0. (+2/0) lies 0.16 eV above the valence-band top and 1.28 eV below the conduction-band bottom. It takes more than one electron at once, and there the charge +1 lies at most 0.16 eV higher (which is what a free hole adds to the charge of 0), so the size of any negative U isn't known. No negative state was found to be stable in the gap (though the crossing (0/−1) lies only 0.20 eV inside the conduction band).", "Counting from the valence-band top, the study from r²SCAN+rVV10's energies, in HSE06's gap of 1.41 eV on r²SCAN's structure, has (+2/0) at 0.12 eV.", "At a charge of 0, it has 6 Se at 2.76 to 3.22 Å, where Sb had 6 Se at 2.64 to 3.27 Å. At a charge of +2, it has 7 Se at 2.77 to 3.37 Å, where Sb had 5 Se at 2.64 to 3.23 Å, and lies 0.5 Å off the site, and one Se atom has moved 0.9 Å off its site, and two Se have formed a bond of 2.39 Å.", "The defect's own relaxation in HSE06 gained 0.02 eV at +2, 0.00 eV at 0, 0.01 eV at −1 and 0.01 eV at −2."], "on DD-RSH-CAM": ["Our DFT code then relaxed the perfect cell and four of the defect's structures in DD-RSH-CAM, on the same lattice but without dispersion forces. The perfect cell's atoms moved by up to 0.03 Å, which gained 0.07 eV, and the defect's structures were given the same moves beforehand. The valence-band top and the gap of 1.37 eV are DD-RSH-CAM's by our DFT code for the crystal's own cell, whose atoms were relaxed likewise, but on a k-mesh and with its symmetry kept. That widened the gap by 0.02 eV. DD-RSH-CAM's share of exact exchange falls from 100% at short range to 7% at long range, which is the inverse of the crystal's electronic permittivity, and is half way between at 0.4 Å.", "At each structure's end our DFT code searched for a lower electronic state, with the net spin free. The atoms were held in that search, so it can miss a state that is lower only once they have moved. For the states that count it found none more than 0.03 eV lower.", "With r²SCAN+rVV10, VASP also relaxed the states that are stable or nearly so in a larger supercell, of 120 atoms whose images lie 16.7 Å apart, and corrected them likewise. That changed their energies by +0.02 eV at +2, 0.00 eV at 0, −0.02 eV at −1 and +0.04 eV at −2. In that cell they and the perfect crystal were last relaxed with four k-points in place of one, which by itself changed their energies by up to 0.02 eV, except that a state with a trapped or a widely spread carrier kept one, and takes that change from a state without it. DD-RSH-CAM wasn't run in that cell, and its energies at those charges are given the same changes. Any other charge takes the change of the nearest one that was repeated.", "As the Fermi level rises through the gap, the defect's charge goes from +2 to 0. (+2/0) lies 0.13 eV above the valence-band top and 1.24 eV below the conduction-band bottom. It takes more than one electron at once, and there the charge +1 lies at most 0.13 eV higher (which is what a free hole adds to the charge of 0), so the size of any negative U isn't known. No negative state was found to be stable in the gap (though the crossing (0/−1) lies only 0.14 eV inside the conduction band).", "Counting from the valence-band top, the study from r²SCAN+rVV10's energies, in HSE06's gap of 1.4 eV, has (+2/0) at 0.12 eV. That puts (+2/0) 1.30 eV below HSE06's conduction-band bottom.", "At a charge of 0, it has 6 Se at 2.77 to 3.21 Å, where Sb had 6 Se at 2.65 to 3.26 Å. At a charge of +2, it has 7 Se at 2.79 to 3.35 Å, where Sb had 5 Se at 2.65 to 3.23 Å, and lies 0.5 Å off the site, and one Se atom has moved 0.9 Å off its site, and two Se have formed a bond of 2.39 Å.", "The defect's own relaxation in DD-RSH-CAM gained 0.02 eV at +2, 0.00 eV at 0, 0.00 eV at −1 and 0.01 eV at −2."]}, "run_times": ["HSE06 single point, with a search for lower states, in our DFT code (60 atoms): 223 s on 8 vCPUs (AMD EPYC).", "HSE06 relaxation, with a search for lower states, in our DFT code, 5 runs (60 atoms): 258 to 794 s each on 8 vCPUs (AMD EPYC, Intel Xeon).", "HSE06 band edges of the host in our DFT code (20 atoms): 21 s on 16 vCPUs (AMD EPYC).", "HSE06 relaxation of the host's own cell in our DFT code (20 atoms): 90 s on 8 vCPUs (AMD EPYC).", "HSE06 band edges of the host in our DFT code (20 atoms): 42 s on 8 vCPUs (Intel Xeon).", "DD-RSH-CAM single point, with a search for lower states, in our DFT code (60 atoms): 271 s on 8 vCPUs (AMD EPYC).", "DD-RSH-CAM relaxation, with a search for lower states, in our DFT code, 5 runs (60 atoms): 269 to 1,178 s each on 8 vCPUs (AMD EPYC, Intel Xeon).", "DD-RSH-CAM band edges of the host in our DFT code (20 atoms): 33 s on 16 vCPUs (AMD EPYC).", "DD-RSH-CAM relaxation of the host's own cell in our DFT code (20 atoms): 147 s on 8 vCPUs (AMD EPYC).", "DD-RSH-CAM band edges of the host in our DFT code (20 atoms): 92 s on 8 vCPUs (AMD EPYC).", "HSE06 single point of a reference in our DFT code, 2 runs (2 atoms): 16 to 18 s each on 8 vCPUs (AMD EPYC).", "r²SCAN+rVV10 single point, with a search for lower states, in our DFT code, 3 runs (60 atoms): 104 to 221 s each on 8 vCPUs (Intel Xeon).", "r²SCAN+rVV10 single point of a reference in our DFT code, 2 runs (2 atoms): 10 to 14 s each on 8 vCPUs (AMD EPYC, Intel Xeon)."]}